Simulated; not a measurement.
{"formula": "K4IrO6", "space_group": "R-3c", "property": "effective masses", "method": {"name": "r²SCAN without spin–orbit coupling or phonons, as the bare bands' conductivity masses, averaged over each edge's carriers at 300 K", "program": "The DFT code and BoltzTraP2 26.3.1", "known_error": "Our tests don't cover masses that fail their checks, or that are from a gap under 0.1 eV."}, "notes": ["Carrier masses, by BoltzTraP2 on the DFT code's bands in r²SCAN without spin–orbit coupling, whose gap is 0.09 eV. They are averaged over the carriers in all of a band edge's valleys at 300 K, with one relaxation time, and over magnetic domains. Below, k is in the reciprocal axes of the conventional cell. The figures in these notes are only a guide, and aren't given as values.", "The remaining notes are on the crystal's structure and ground state.", "The magnetic orders were compared without spin–orbit coupling, which is strong on Ir, and can change which is lowest.", "r²SCAN can choose the wrong magnetic order, or give one to a crystal that really has none."], "caution": "Some of these results are doubtful; see the notes after them.", "structure": {"cell": {"a": 10.045, "c": 12.792}, "sites": [["K", "6a", 0, 0, 0.25], ["K", "18e", 0.3564, 0, 0.25], ["Ir", "6b", 0, 0, 0], ["O", "36f", 0.0175, 0.1607, 0.4147]], "relaxed_in": "r²SCAN", "starting_structure": "a calculated one from the Alexandria database"}, "values": {"electron_mass_mₑ": null, "hole_mass_mₑ": null}, "ground_state": {"method": "r²SCAN", "program": "dft", "energy_above_hull_meV_per_atom": 20, "magnetic_order": "ferromagnetic", "kind_of_order_is_decided_in_this_method": false}, "notes_on_the_results": {"notes": ["Electrons, whose edge lies at the zone-boundary point k = (0, 0.5, 1): 7.73 mₑ in the ab plane and 4.34 along c, with a harmonic mean of 6.13. Their density-of-states mass, that of one band with both spins which would hold as many carriers as all their valleys do, is 6.89 mₑ. At the edge's own wavevector, the next band of its spin lies 0.01 eV higher. Among the states within 0.1 eV of the edge, that vertical distance falls to zero. The other spin's edge lies about 0.11 eV higher.", "Holes, whose edge lies at a point near k = (0.19, 0.19, 0): 8.40 mₑ in the ab plane and 6.56 along c, with a harmonic mean of 7.68. Their density-of-states mass, that of one band with both spins which would hold as many carriers as all their valleys do, is 4.95 mₑ. At the edge's own wavevector, the next band of its spin lies 0.19 eV lower. Among the states within 0.1 eV of the edge, that vertical distance falls to zero. The other spin's edge lies about 0.51 eV lower.", "With a gap under 0.1 eV the masses are unsure, since a slight error in the levels could close it, or change a light mass greatly.", "The remaining notes are on the crystal's structure and ground state.", "The magnetic order is undecided, since the lowest states are too close to rank with confidence.", "A distortion to a lower symmetry strains the crystal by up to 0.4% and shifts atoms by up to 0.07 Å, which is averaged out in the structure that is given.", "Without a U, the gap in r²SCAN of a compound with moments on an open d shell can be several times too narrow."]}, "run_times": {"this_property": ["r²SCAN single point with band energies, 6 runs (22 atoms, 250 k-points, spin-polarised): from 24 s (bands at 1 k-point) to 2.1 min (bands at 320 k-points) on 16 vCPUs, summing to 7.0 min.", "BoltzTraP2, band interpolation and Boltzmann transport (22 atoms, 10 bands, 555 irreducible k-points): 7 s on 4 vCPUs (AMD EPYC).", "Together these used 1.9 vCPU-hours."]}}